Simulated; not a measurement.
{"formula": "Y2Rh5Al2Sn", "space_group": "P4/mbm", "property": "Bader charges", "method": {"name": "r²SCAN, with Bader's analysis of the density", "program": "our DFT code", "known_error": "In our tests on over 100 crystals, our DFT code's and VASP's mean charges of an element differed by 0.01 e in the median, and by about 0.3 e at most, in perchlorates, where our DFT code's match a calculation with all the electrons."}, "notes": ["Sites are numbered by element in the order of the structure's list, and are given only where an element's atoms differ by 0.05 e or more.", "A Bader charge is not an oxidation state: in a salt it's usually smaller, and in an alloy it also counts how the atoms share the space.", "Our own script averages the atoms' charges, and gives any maximum of the density on a bond between two like atoms of a non-metal or metalloid to those atoms.", "Electrons between the atoms, as in an electride, count as an atom's unless the density has a maximum there.", "The values leave out spin–orbit coupling."], "values": {"mean_charges_e": {"Y": 1.72, "Rh": -1.5, "Al": 1.81, "Sn": 0.44}, "charges_of_unlike_sites_e": {"Rh1": -2.01, "Rh2": -1.37}, "mean_basin_volumes_Å3": {"Y": 14.3, "Rh": 22.2, "Al": 6.0, "Sn": 18.4}}, "structure": {"cell": {"a": 9.859, "c": 3.497}, "sites": [["Y", "4g", 0.1758, 0.6758, 0], ["Rh", "2c", 0, 0.5, 0.5], ["Rh", "8j", 0.0684, 0.2094, 0.5], ["Al", "4g", 0.3785, 0.8785, 0], ["Sn", "2a", 0, 0, 0]], "relaxed_in": "r²SCAN", "starting_structure": "a calculated one from the Alexandria database"}, "ground_state": {"method": "r²SCAN", "program": "our DFT code", "energy_above_hull_meV_per_atom": 65, "magnetic_order": "none"}, "run_times": {"this_property": ["Our DFT code, r²SCAN single point with Bader charges (20 atoms, 252 k-points): 40 s on 16 vCPUs (Intel Xeon)."]}}